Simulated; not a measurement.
{"formula": "Na3Sr3AlSb4", "space_group": "P6_3mc", "property": "Mössbauer parameters", "of": {"nucleus": "121Sb"}, "method": {"name": "r²SCAN+rVV10", "program": "dft", "known_error": "In our tests its isomer shifts missed 16 measured ones by 0.5 mm/s on average, and its quadrupole couplings missed 83 measured ones of various elements, three of them Sb's, by 10% in the median."}, "notes": ["The parameters are for atoms at rest. Velocities are for the γ ray of 37.13 keV. The coupling is eQVzz, for the ground level's tabulated quadrupole moment Q of −543 mb (Stone, IAEA, INDC(NDS)-0833, 2021). A site's number counts its element's sites in the structure's order.", "The isomer shift is against InSb, from the density at the nucleus by a straight line that is fitted to the measured shifts of 16 sites. In our tests that line put InSb itself at +0.47 mm/s, and not at zero. How well it ranks similar crystals hasn't been tested.", "Spin–orbit coupling is left out, which can move the gradients at and beside Sb. In our tests it moved some heavy elements' by next to nothing, and Bi's in Bi₂Se₃ by over half.", "The remaining notes are on the crystal's structure and ground state.", "Without spin–orbit coupling, a narrow gap in r²SCAN+rVV10 of a compound of Sb, Te, Hg or Tl can be too wide as well as too narrow.", "With spin–orbit coupling a gap in r²SCAN+rVV10 is usually too narrow, so it needn't be nearer the real one than the gap without."], "values": {"sites": {"Sb1": {"isomer_shift_mm_per_s": 1.29, "quadrupole_coupling_mm_per_s": -3.66, "Vzz_1e21_V_per_m2": 8.35, "asymmetry": 0, "Vzz_axis": "along c (towards a neighbouring Al)"}, "Sb2": {"isomer_shift_mm_per_s": 1.31, "quadrupole_coupling_mm_per_s": -6.72, "Vzz_1e21_V_per_m2": 15.3, "asymmetry": 0.07, "Vzz_axis": "towards a neighbouring Al"}}, "mean_isomer_shift_mm_per_s": 1.3}, "structure": {"cell": {"a": 10.159, "c": 7.962}, "sites": [["Na", "6c", 0.1386, 0.8614, 0], ["Sr", "6c", 0.479, 0.521, 0.3299], ["Al", "2b", "1/3", "2/3", 0.7014], ["Sb", "2b", "1/3", "2/3", 0.0487], ["Sb", "6c", 0.1867, 0.8133, 0.6069]], "relaxed_in": "r²SCAN+rVV10", "starting_structure": "a guess, made by putting other elements into another crystal's structure, and relaxing or resizing it with learned potentials"}, "ground_state": {"method": "r²SCAN+rVV10", "program": "dft", "energy_above_hull_meV_per_atom": 0, "magnetic_order": "none"}, "notes_on_the_results": {"notes": ["By Löwdin's projections, Sb1's valence shell holds 1.51 s and 4.10 p electrons, of which the p orbital along the axis of Vzz holds 1.22 electrons, and the two across it 1.44 each on average; Sb2's valence shell holds 1.53 s and 4.19 p electrons, of which the p orbital along the axis of Vzz holds 1.24 electrons, and the two across it 1.47 each on average. These counts move charge from anions to cations, so they compare only between sites with like neighbours, and to about 0.03 electron. In our tests such counts followed large changes of a gradient, but not always those of about 10%. In a few test crystals an s electron was worth about −19 mm/s of shift, and a p electron +1."]}, "run_times": {"this_property": ["r²SCAN+rVV10 single point with electric field gradients (22 atoms, 80 k-points): 27 s on 16 vCPUs (Intel Xeon).", "r²SCAN+rVV10 single point (22 atoms, 80 k-points): 49 s on 16 vCPUs (Intel Xeon).", "Together these used 20 vCPU-minutes."]}}